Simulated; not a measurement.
{"step": "Al(C2H5)3I* → Al(C2H5)3* + I*", "face": "Al₃Ta(110)", "about": "Part of a network of reactions for the thermal atomic layer deposition of Al3Ta on itself. The slab was cut from the crystal at rev-vdW-DF2's lattice (a = 3.846, c = 8.550 Å), and is 8.1 Å thick, with its lowest 57% of atoms held and Al outermost. In rev-vdW-DF2 it had the lowest surface energy of 23 endings of 9 low-index faces that aren't polar, each in its smallest cell, at chemical potentials midway between those of the film's equilibria with its two neighbouring solids. In rev-vdW-DF2's tests of this slab with Cl, CO and an adatom, a finer k-mesh than the energies' moved an energy of adsorption by up to 0.01 eV (0.7%), a wider cell (where the site was the same) by 0.01 eV (0.6%), and more held layers by 0.04 eV (2.3%), where the percentages are of those energies' mean size.", "method": "Plane-wave PAW DFT in our DFT code. rev-vdW-DF2 made the structures and vibrations, from starts that learned potentials proposed, and r²SCAN+rVV10, optB88-vdW and RPBE are single points on those structures. optB88-vdW is close kin to rev-vdW-DF2, so their agreement shows little, and RPBE has no dispersion, so it binds large fragments too weakly. A star marks what is adsorbed. Each fragment is alone in its cell on a clean face, where a film that grows is crowded and rough. Energies are electronic, with no zero-point energy unless they say so. The slab is Al66Ta18, with its lowest 48 atoms held, in a cell of 1.40 nm² by 27.5 Å, with a dipole correction. Its k-mesh is 2×2 shifted for structures and 3×3 for energies, which are extrapolated from a Gaussian smearing of 0.2 eV. Each energy had a search for lower electronic states. rev-vdW-DF2's also tested for a magnet, and the other methods have spin only where it found one. Wavenumbers are with the slab held still, so by the reduced mass the stretch of a bond to one of its atoms is too low, by up to about half where that atom is much the lighter. Reactants and products are each at their lowest found, and apart, from runs that aren't among those timed here. For a metal complex that any cycle doses, a whole silane, H2, O2, O3 and N2O, that is only among the forms in which it lands from the gas. Atoms count as bonded within 1.22 times the sum of their covalent radii plus 0.1 Å, and hollows of different stacking aren't told apart.", "search": "The learned potential PET-MAD began 18 scans and 40 guesses with the bonds half made, and refined the lowest, which it also tried at 24 other places. Another learned potential climbed from 32 copies of the lowest tops. DFT tried 3 of the lowest paths, and a lower one may exist. Moves between sites and conformers are taken to be faster than the step. One calculator jumped between all these structures, which is the likely cause of any warning on its trajectory's energy.", "known_errors": ["Against 15 barriers of small molecules on Ru, Rh, Ir and NiAl, derived from measurements (three are those of functionals that match molecular beams, one of them RPBE), the mean absolute error was 0.41 eV (46% of the mean size) in rev-vdW-DF2, 0.50 (55%) in r²SCAN+rVV10, 0.35 (39%) in optB88-vdW and 0.16 (18%) in RPBE. On average rev-vdW-DF2 put the 7 from the gas 0.56 eV (77%) too low, the 5 splittings on the surface 0.29 eV (31%) too low and the 3 recombinations 0.28 eV (22%) too high. In rev-vdW-DF2, 29 differences between them of over 0.2 eV (0.87 on average) were 58% off, and 86% had the right sign. So rev-vdW-DF2 missed our pass mark (0.2 eV and 25%, with differences under 50% off and 85% right in sign). RPBE met it. Trends between faces are barely tested. No measured case had a halogen, a precursor or a large ligand, or was on Mo or a silicide.", "In all 26 whole reactions that were checked against tabulated enthalpies (of metal halides, carbonyls and RuO₄), all four methods put the way from the gaseous precursor to the film too far uphill, by a mean 1.6 to 1.9 eV a molecule (47% to 57% of the mean size). Their spread doesn't show this error, and how it's shared among the steps is unknown.", "A random 162 steps were searched again on PET-MAD alone, about three times as hard and from another seed. In rev-vdW-DF2 its top was over 0.1 eV lower (about 14% of a typical barrier) in 24, and that much higher in 11. Only 10 of the lower ones were converged saddles that lead to the products, and those were at most 0.5 eV lower.", "As a test of the program alone, VASP made r²SCAN+rVV10 single points on the same structures for 1099 steps of smaller fragments without spin. Its barriers differed from our DFT code's by a mean 0.004 eV (0.6% of their mean size), and by at most 0.03."], "outcome": "On the lowest proposed path DFT couldn't converge this step's saddle, so the barrier is only an estimate, which may be too high or too low. The top is no stationary point: DFT relaxed it with its reacting coordinates held where PET-MAD's path was highest, and with springs on any other bond within the adsorbate that was about to part. ", "reaction_energy_eV": {"rev-vdW-DF2": -0.45, "r²SCAN+rVV10": -0.61, "optB88-vdW": -0.29, "RPBE": -0.1, "range": "0.51 eV, 141% of their mean size (0.32 eV without RPBE)", "signs": "agree"}, "in_rev-vdW-DF2": {"apart": {"Al(C2H5)3I*": "I to 1 Al", "Al(C2H5)3*": "Al to 2 Al and 1 Ta; C to 1 Al (×2)", "I*": "I to 2 Al"}, "at_the_top": {"bonds_to_the_slab_Å": {"I23–Al(s)": [2.82, 2.88]}, "own_bonds_Å": {"Al1–C2": 2.0, "C2–C5": 1.54, "Al1–C9": 1.98, "C9–C12": 1.54, "Al1–C16": 1.98, "C16–C19": 1.54}, "bader_charge_e": -0.8, "bader_charges_e": {"Al1": 2.21, "C2": -0.67, "C5": 0.03, "C9": -0.67, "C12": 0.03, "C16": -0.67, "C19": 0.02, "I23": -0.69}, "work_function_eV": {"clean": 4.01, "with_it": 4.24}, "largest_move_of_a_slab_atom_Å": 0.09, "wavenumbers_cm-1": "11 19 29 31 44 54 55 65 70 82 92 97 103 125 130 184 196 206 243 270 298 469 538 590 606 635 652 886 895 907 917 928 940 960 976 985 1147 1175 1176 1210 1213 1216 1351 1354 1359 1382 1388 1392 1433 1436 1441 1450 1453 1454 2862 2877 2889 2898 2901 2903 2905 2944 2947 2950 2955 2960 2965 2970 2983", "structure_Å": "Al1 0.00 0.00 4.00; C2 1.67 0.42 2.99; H3 1.42 1.00 2.08; H4 2.14 -0.52 2.64; C5 2.69 1.23 3.82; H6 3.01 0.68 4.72; H7 2.26 2.18 4.17; H8 3.60 1.47 3.25; C9 -0.93 1.56 4.78; H10 -0.34 1.87 5.67; H11 -1.92 1.27 5.18; C12 -1.07 2.76 3.83; H13 -1.52 3.64 4.32; H14 -1.72 2.51 2.97; H15 -0.10 3.08 3.41; C16 -0.34 -1.89 4.48; H17 0.34 -2.10 5.34; H18 -1.35 -2.01 4.89; C19 -0.08 -2.92 3.38; H20 0.94 -2.84 2.96; H21 -0.20 -3.96 3.73; H22 -0.79 -2.79 2.53; I23 -3.37 -0.51 2.56; Al(s) -4.80 -0.86 0.09; Al(s) -2.06 -0.86 0.09"}}, "run_times": ["a search for a fragment's poses with the learned potential PET-MAD (107 atoms): 963 s on 16 vCPUs (Intel Xeon).", "a search for a step's saddles with the learned potential PET-MAD (107 atoms): 2,083 s on 16 vCPUs (Intel Xeon).", "rev-vdW-DF2 search for a saddle and its ends in our DFT code, with the learned potential PET-MAD choosing the steps (107 atoms): 2,239 s on 16 vCPUs (AMD EPYC).", "rev-vdW-DF2 relaxation of a slab in our DFT code (84 atoms): 35 s on 16 vCPUs (AMD EPYC).", "rev-vdW-DF2 single point on a slab in our DFT code, with a search for lower electronic states, 3 runs (84 to 107 atoms): 17 to 960 s each on 16 vCPUs (AMD EPYC, Intel Xeon).", "r²SCAN+rVV10 single point on a slab in our DFT code, with a search for lower electronic states, 2 runs (84 to 107 atoms): 101 to 159 s each on 16 vCPUs (AMD EPYC).", "optB88-vdW single point on a slab in our DFT code, with a search for lower electronic states, 2 runs (84 to 107 atoms): 38 to 112 s each on 16 vCPUs (AMD EPYC, Intel Xeon).", "RPBE single point on a slab in our DFT code, with a search for lower electronic states, 2 runs (84 to 107 atoms): 43 to 46 s each on 16 vCPUs (AMD EPYC).", "searches for saddles and their ends with a learned potential, and not DFT (107 atoms): 7 s on one shared H100.", "rev-vdW-DF2 force constants of an adsorbate by finite differences in our DFT code, 4 runs (107 atoms): 583 to 1,018 s each on 16 vCPUs (AMD EPYC, Intel Xeon)."]}